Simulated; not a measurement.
{"material": "amorphous Ti₀.₆Ga₀.₄O₁.₃₁N₀.₃₃ on 4H-SiC", "family": "amorphous insulators on GaN and silicon carbide", "design": {"channel": "4H-SiC", "host": "Ti", "guest": "Ga", "share": 0.4, "nitrogen": 0.2}, "what": "one periodic stack of amorphous Ti₀.₆Ga₀.₄O₁.₃₁N₀.₃₃ and 4H-SiC(0001), with two interfaces", "formula": "Ga16Ti24C120H24N16O60Si120", "method": "Quenched from the melt with the learned potential PET-MAD, and partly relaxed in r²SCAN with the channel's inner planes held. The barriers use this stack's line-up, HSE06 edges for the channel, and dielectric-dependent PBE0 edges for the vibrating glass. The channel is two mirrored halves, whose backs are capped with hydrogen and face each other across a gap.", "check_against_measurements": {"summary": "Barriers for holes were compared with 18 photoemission values from three groups, mostly of simple oxides on GaN. A change of insulator within one group's values was 0.63 eV off, against 1.03 eV for predicting no change, but among the metal oxides alone it was hardly better than predicting no change. Barriers for electrons failed the same check (1.6 eV off, no better than no change), and oxynitrides, the interface's own dipole and the other properties are unchecked.", "properties": {"barrier for holes": {"bar": "missed, with an error in a change of 0.63 eV, where 0.5 was allowed and predicting no change gives 1.03", "least_change_taken_as_resolved": "0.65 eV"}}, "failed": {"barrier for electrons": "an error in a change of 1.63 eV, against a bar of 0.50 and 1.60 for predicting no change"}}, "known_limit": "Against 12 measured cases on GaN and SiC, ten of this method's conduction edges were within about 0.8 eV, as often high as low. MgO's was about 3 eV too low, and that of an oxide of Al and Ti 1.5 eV too high. So a change in the barrier for electrons between insulators was no better than predicting none.", "caveats": ["By our own rule, a cell is partly crystallised if its cations' strongest Bragg peak is over half a perfect crystal's. Glassy ones have 0.15 to 0.4 of it, and some lie between.", "The hybrid's gaps of these glasses can miss those of real films by about 2 eV either way. Silica's is 9.9 eV against a measured 8.9 (Afanas'ev and Stesmans, 2000), and MgO's barriers on GaN are 2.3 eV for holes and 0.1 for electrons, against a measured 1.2 and 2.8 (Supardan and colleagues, 2019)."], "quench_ps": 14.1, "partly_crystallised": false, "strongest_bragg_peak_of_the_cations": 0.486, "barriers_ev": {"electrons": -0.068, "holes": 0.978}, "r2scan_gap_at_one_k_point_ev": 1.431, "largest_force_left_ev_angstrom": 0.069, "structure_from_learned_potential": {"lattice_angstrom": [[9.228, 5.328, 0.0], [-9.228, 5.328, 0.0], [0.0, 0.0, 45.0]], "sites_fractional": [["Si", 0.002, 0.5054, 0.6087], ["Si", 0.1675, 0.8378, 0.6089], ["Si", 0.001, 0.0035, 0.6077], ["Si", 0.1692, 0.339, 0.6077], ["Si", 0.3323, 0.668, 0.6093], ["Si", 0.3342, 0.1696, 0.608], ["Si", 0.5072, 0.5065, 0.6094], ["Si", 0.6657, 0.843, 0.6111], ["Si", 0.5024, 0.006, 0.6101], ["Si", 0.668, 0.3375, 0.6097], ["Si", 0.8362, 0.6745, 0.609], ["Si", 0.8376, 0.1728, 0.6082], ["C", 0.1679, 0.6711, 0.595], ["C", 0.3353, 0.0028, 0.5952], ["C", 0.1679, 0.1705, 0.5948], ["C", 0.3381, 0.5041, 0.5954], ["C", 0.4986, 0.8376, 0.5963], ["C", 0.5019, 0.3369, 0.5952], ["C", 0.6702, 0.6759, 0.5959], ["C", 0.8347, 0.0047, 0.5948], ["C", 0.6688, 0.1712, 0.5955], ["C", 0.8337, 0.5051, 0.5957], ["C", 0.0017, 0.8374, 0.5945], ["C", 0.0027, 0.3394, 0.5942], ["Si", 0.1669, 0.6675, 0.5531], ["Si", 0.3339, 0.0, 0.5531], ["Si", 0.1667, 0.1672, 0.5528], ["Si", 0.3345, 0.5008, 0.5532], ["Si", 0.4998, 0.8342, 0.5537], ["Si", 0.5005, 0.334, 0.5532], ["Si", 0.6674, 0.6687, 0.5536], ["Si", 0.8332, 0.0004, 0.5531], ["Si", 0.6668, 0.1673, 0.5533], ["Si", 0.833, 0.5007, 0.5533], ["Si", 0.9999, 0.8336, 0.5528], ["Si", 0.0003, 0.3343, 0.5527], ["C", 0.1667, 0.5, 0.5392], ["C", 0.3333, 0.8333, 0.5392], ["C", 0.1667, 1.0, 0.5392], ["C", 0.3333, 0.3333, 0.5392], ["C", 0.5, 0.6667, 0.5392], ["C", 0.5, 0.1667, 0.5392], ["C", 0.6667, 0.5, 0.5392], ["C", 0.8333, 0.8333, 0.5392], ["C", 0.6667, 1.0, 0.5392], ["C", 0.8333, 0.3333, 0.5392], ["C", 0.0, 0.6667, 0.5392], ["C", 0.0, 0.1667, 0.5392], ["Si", 0.1667, 0.5, 0.4971], ["Si", 0.3333, 0.8333, 0.4971], ["Si", 0.1667, 1.0, 0.4971], ["Si", 0.3333, 0.3333, 0.4971], ["Si", 0.5, 0.6667, 0.4971], ["Si", 0.5, 0.1667, 0.4971], ["Si", 0.6667, 0.5, 0.4971], ["Si", 0.8333, 0.8333, 0.4971], ["Si", 0.6667, 1.0, 0.4971], ["Si", 0.8333, 0.3333, 0.4971], ["Si", 0.0, 0.6667, 0.4971], ["Si", 0.0, 0.1667, 0.4971], ["C", 0.1667, 0.6667, 0.4831], ["C", 0.3333, 0.0, 0.4831], ["C", 0.1667, 0.1667, 0.4831], ["C", 0.3333, 0.5, 0.4831], ["C", 0.5, 0.8333, 0.4831], ["C", 0.5, 0.3333, 0.4831], ["C", 0.6667, 0.6667, 0.4831], ["C", 0.8333, 0.0, 0.4831], ["C", 0.6667, 0.1667, 0.4831], ["C", 0.8333, 0.5, 0.4831], ["C", 0.0, 0.8333, 0.4831], ["C", 0.0, 0.3333, 0.4831], ["Si", 0.1667, 0.6667, 0.4411], ["Si", 0.3333, 0.0, 0.4411], ["Si", 0.1667, 0.1667, 0.4411], ["Si", 0.3333, 0.5, 0.4411], ["Si", 0.5, 0.8333, 0.4411], ["Si", 0.5, 0.3333, 0.4411], ["Si", 0.6667, 0.6667, 0.4411], ["Si", 0.8333, 0.0, 0.4411], ["Si", 0.6667, 0.1667, 0.4411], ["Si", 0.8333, 0.5, 0.4411], ["Si", 0.0, 0.8333, 0.4411], ["Si", 0.0, 0.3333, 0.4411], ["C", 1.0, 0.5, 0.4273], ["C", 0.1667, 0.8333, 0.4273], ["C", 0.0, 0.0, 0.4273], ["C", 0.1667, 0.3333, 0.4273], ["C", 0.3333, 0.6667, 0.4273], ["C", 0.3333, 0.1667, 0.4273], ["C", 0.5, 0.5, 0.4273], ["C", 0.6667, 0.8333, 0.4273], ["C", 0.5, 1.0, 0.4273], ["C", 0.6667, 0.3333, 0.4273], ["C", 0.8333, 0.6667, 0.4273], ["C", 0.8333, 0.1667, 0.4273], ["Si", 1.0, 0.5, 0.3852], ["Si", 0.1667, 0.8333, 0.3852], ["Si", 0.0, 0.0, 0.3852], ["Si", 0.1667, 0.3333, 0.3852], ["Si", 0.3333, 0.6667, 0.3852], ["Si", 0.3333, 0.1667, 0.3852], ["Si", 0.5, 0.5, 0.3852], ["Si", 0.6667, 0.8333, 0.3852], ["Si", 0.5, 1.0, 0.3852], ["Si", 0.6667, 0.3333, 0.3852], ["Si", 0.8333, 0.6667, 0.3852], ["Si", 0.8333, 0.1667, 0.3852], ["C", 0.1667, 0.6667, 0.3712], ["C", 0.3333, 0.0, 0.3712], ["C", 0.1667, 0.1667, 0.3712], ["C", 0.3333, 0.5, 0.3712], ["C", 0.5, 0.8333, 0.3712], ["C", 0.5, 0.3333, 0.3712], ["C", 0.6667, 0.6667, 0.3712], ["C", 0.8333, 0.0, 0.3712], ["C", 0.6667, 0.1667, 0.3712], ["C", 0.8333, 0.5, 0.3712], ["C", 0.0, 0.8333, 0.3712], ["C", 0.0, 0.3333, 0.3712], ["H", 0.1667, 0.6667, 0.3474], ["H", 0.3333, 0.0, 0.3474], ["H", 0.1667, 0.1667, 0.3474], ["H", 0.3333, 0.5, 0.3474], ["H", 0.5, 0.8333, 0.3474], ["H", 0.5, 0.3333, 0.3474], ["H", 0.6667, 0.6667, 0.3474], ["H", 0.8333, 0.0, 0.3474], ["H", 0.6667, 0.1667, 0.3474], ["H", 0.8333, 0.5, 0.3474], ["H", 0.0, 0.8333, 0.3474], ["H", 0.0, 0.3333, 0.3474], ["Si", 0.9958, 0.4981, 0.9989], ["Si", 0.1679, 0.8386, 0.999], ["Si", 0.9934, 0.9979, 0.9997], ["Si", 0.1628, 0.3335, 0.9989], ["Si", 0.3318, 0.666, 0.0016], ["Si", 0.333, 0.1674, 0.9989], ["Si", 0.4997, 0.4992, 0.0018], ["Si", 0.6634, 0.8318, 0.0008], ["Si", 0.4963, 0.9961, 0.9984], ["Si", 0.6664, 0.3363, 0.999], ["Si", 0.8308, 0.6673, 0.9988], ["Si", 0.8316, 0.1663, 0.0004], ["C", 0.1636, 0.6674, 0.0126], ["C", 0.3335, 0.001, 0.0135], ["C", 0.1632, 0.1655, 0.0126], ["C", 0.3309, 0.498, 0.0145], ["C", 0.4986, 0.8331, 0.0145], ["C", 0.4991, 0.3325, 0.014], ["C", 0.6661, 0.6673, 0.0143], ["C", 0.8295, 0.9992, 0.0143], ["C", 0.6637, 0.166, 0.0123], ["C", 0.8326, 0.5017, 0.0137], ["C", 0.9989, 0.8338, 0.0132], ["C", 0.9972, 0.333, 0.0138], ["Si", 0.1656, 0.6668, 0.0554], ["Si", 0.3334, 0.0001, 0.0555], ["Si", 0.166, 0.1664, 0.0552], ["Si", 0.3327, 0.4992, 0.0561], ["Si", 0.5, 0.8336, 0.0562], ["Si", 0.4999, 0.3329, 0.0559], ["Si", 0.6669, 0.6669, 0.0561], ["Si", 0.8328, 1.0, 0.0562], ["Si", 0.6659, 0.1666, 0.0553], ["Si", 0.8333, 0.5004, 0.0555], ["Si", 0.0, 0.8334, 0.0555], ["Si", 0.9995, 0.3334, 0.0558], ["C", 0.1667, 0.5, 0.0698], ["C", 0.3333, 0.8333, 0.0698], ["C", 0.1667, 1.0, 0.0698], ["C", 0.3333, 0.3333, 0.0698], ["C", 0.5, 0.6667, 0.0698], ["C", 0.5, 0.1667, 0.0698], ["C", 0.6667, 0.5, 0.0698], ["C", 0.8333, 0.8333, 0.0698], ["C", 0.6667, 1.0, 0.0698], ["C", 0.8333, 0.3333, 0.0698], ["C", 0.0, 0.6667, 0.0698], ["C", 0.0, 0.1667, 0.0698], ["Si", 0.1667, 0.5, 0.1119], ["Si", 0.3333, 0.8333, 0.1119], ["Si", 0.1667, 1.0, 0.1119], ["Si", 0.3333, 0.3333, 0.1119], ["Si", 0.5, 0.6667, 0.1119], ["Si", 0.5, 0.1667, 0.1119], ["Si", 0.6667, 0.5, 0.1119], ["Si", 0.8333, 0.8333, 0.1119], ["Si", 0.6667, 1.0, 0.1119], ["Si", 0.8333, 0.3333, 0.1119], ["Si", 0.0, 0.6667, 0.1119], ["Si", 0.0, 0.1667, 0.1119], ["C", 0.1667, 0.6667, 0.1259], ["C", 0.3333, 0.0, 0.1259], ["C", 0.1667, 0.1667, 0.1259], ["C", 0.3333, 0.5, 0.1259], ["C", 0.5, 0.8333, 0.1259], ["C", 0.5, 0.3333, 0.1259], ["C", 0.6667, 0.6667, 0.1259], ["C", 0.8333, 0.0, 0.1259], ["C", 0.6667, 0.1667, 0.1259], ["C", 0.8333, 0.5, 0.1259], ["C", 0.0, 0.8333, 0.1259], ["C", 0.0, 0.3333, 0.1259], ["Si", 0.1667, 0.6667, 0.1679], ["Si", 0.3333, 0.0, 0.1679], ["Si", 0.1667, 0.1667, 0.1679], ["Si", 0.3333, 0.5, 0.1679], ["Si", 0.5, 0.8333, 0.1679], ["Si", 0.5, 0.3333, 0.1679], ["Si", 0.6667, 0.6667, 0.1679], ["Si", 0.8333, 0.0, 0.1679], ["Si", 0.6667, 0.1667, 0.1679], ["Si", 0.8333, 0.5, 0.1679], ["Si", 0.0, 0.8333, 0.1679], ["Si", 0.0, 0.3333, 0.1679], ["C", 1.0, 0.5, 0.1817], ["C", 0.1667, 0.8333, 0.1817], ["C", 0.0, 0.0, 0.1817], ["C", 0.1667, 0.3333, 0.1817], ["C", 0.3333, 0.6667, 0.1817], ["C", 0.3333, 0.1667, 0.1817], ["C", 0.5, 0.5, 0.1817], ["C", 0.6667, 0.8333, 0.1817], ["C", 0.5, 1.0, 0.1817], ["C", 0.6667, 0.3333, 0.1817], ["C", 0.8333, 0.6667, 0.1817], ["C", 0.8333, 0.1667, 0.1817], ["Si", 1.0, 0.5, 0.2238], ["Si", 0.1667, 0.8333, 0.2238], ["Si", 0.0, 0.0, 0.2238], ["Si", 0.1667, 0.3333, 0.2238], ["Si", 0.3333, 0.6667, 0.2238], ["Si", 0.3333, 0.1667, 0.2238], ["Si", 0.5, 0.5, 0.2238], ["Si", 0.6667, 0.8333, 0.2238], ["Si", 0.5, 1.0, 0.2238], ["Si", 0.6667, 0.3333, 0.2238], ["Si", 0.8333, 0.6667, 0.2238], ["Si", 0.8333, 0.1667, 0.2238], ["C", 0.1667, 0.6667, 0.2378], ["C", 0.3333, 0.0, 0.2378], ["C", 0.1667, 0.1667, 0.2378], ["C", 0.3333, 0.5, 0.2378], ["C", 0.5, 0.8333, 0.2378], ["C", 0.5, 0.3333, 0.2378], ["C", 0.6667, 0.6667, 0.2378], ["C", 0.8333, 0.0, 0.2378], ["C", 0.6667, 0.1667, 0.2378], ["C", 0.8333, 0.5, 0.2378], ["C", 0.0, 0.8333, 0.2378], ["C", 0.0, 0.3333, 0.2378], ["H", 0.1667, 0.6667, 0.2616], ["H", 0.3333, 0.0, 0.2616], ["H", 0.1667, 0.1667, 0.2616], ["H", 0.3333, 0.5, 0.2616], ["H", 0.5, 0.8333, 0.2616], ["H", 0.5, 0.3333, 0.2616], ["H", 0.6667, 0.6667, 0.2616], ["H", 0.8333, 0.0, 0.2616], ["H", 0.6667, 0.1667, 0.2616], ["H", 0.8333, 0.5, 0.2616], ["H", 0.0, 0.8333, 0.2616], ["H", 0.0, 0.3333, 0.2616], ["O", 0.4231, 0.4194, 0.7508], ["Ti", 0.2766, 0.0146, 0.7731], ["Ti", 0.5705, 0.3824, 0.7756], ["Ti", 0.7104, 0.721, 0.7365], ["Ti", 0.0181, 0.1844, 0.6697], ["O", 0.5108, 0.0221, 0.6472], ["O", 0.7139, 0.5716, 0.7518], ["O", 0.4311, 0.0999, 0.9045], ["O", 0.65, 0.9627, 0.9131], ["O", 0.8593, 0.7924, 0.8082], ["O", 0.1611, 0.3388, 0.6442], ["Ti", 0.3091, 0.3427, 0.7167], ["O", 0.9718, 0.67, 0.9118], ["O", 0.8572, 0.3601, 0.9148], ["Ti", 0.4854, 0.8685, 0.7493], ["Ga", 0.9995, 0.8225, 0.9416], ["Ga", 0.6891, 0.6381, 0.827], ["N", 0.1444, 0.2778, 0.741], ["O", 0.0086, 0.3359, 0.6884], ["Ti", 0.0114, 0.0814, 0.7278], ["O", 0.614, 0.0454, 0.763], ["O", 0.66, 0.8335, 0.9632], ["O", 0.5343, 0.5115, 0.6453], ["O", 0.9619, 0.9783, 0.963], ["N", 0.1585, 0.1601, 0.6932], ["Ga", 0.1507, 0.7729, 0.7283], ["O", 0.1534, 0.656, 0.6954], ["O", 0.3411, 0.6659, 0.9652], ["O", 0.3547, 0.8054, 0.9086], ["O", 0.8657, 0.8903, 0.7499], ["N", 0.4737, 0.6333, 0.9173], ["Ti", 0.0318, 0.2925, 0.7698], ["O", 0.7164, 0.6889, 0.6956], ["Ti", 0.1928, 0.0085, 0.6753], ["O", 0.8723, 0.0349, 0.8612], ["N", 0.5373, 0.522, 0.8015], ["O", 0.6795, 0.3527, 0.963], ["O", 0.1539, 0.4726, 0.9094], ["O", 0.1543, 0.8402, 0.6453], ["O", 0.4837, 0.9732, 0.9623], ["Ga", 0.7013, 0.8978, 0.8767], ["O", 0.7212, 0.4028, 0.7999], ["Ti", 0.19, 0.5236, 0.6738], ["Ga", 0.8471, 0.5009, 0.7399], ["Ga", 0.3355, 0.4962, 0.9462], ["N", 0.7984, 0.5778, 0.8509], ["N", 0.3006, 0.6251, 0.8523], ["O", 0.8413, 0.1597, 0.9631], ["Ti", 0.7375, 0.1934, 0.739], ["O", 0.8784, 0.0133, 0.6923], ["N", 0.8261, 0.6697, 0.9604], ["Ti", 0.8371, 0.3473, 0.6727], ["Ti", 0.0098, 0.3464, 0.9338], ["O", 0.3137, 0.6475, 0.6454], ["O", 0.3322, 0.1572, 0.6443], ["Ga", 0.6473, 0.6407, 0.9375], ["N", 0.6687, 0.3389, 0.6487], ["N", 0.8416, 0.5043, 0.6941], ["O", 0.3087, 0.4914, 0.6974], ["O", 0.4441, 0.748, 0.794], ["Ga", 0.8138, 0.8446, 0.6676], ["Ti", 0.8491, 0.6841, 0.8867], ["Ga", 0.6175, 0.9705, 0.6747], ["Ti", 0.8306, 0.0146, 0.9384], ["N", 0.1596, 0.3506, 0.961], ["N", 0.9778, 0.3622, 0.833], ["O", 0.5566, 0.9417, 0.8576], ["O", 0.6619, 0.3189, 0.7432], ["O", 0.5379, 0.7063, 0.7478], ["N", 0.0007, 0.5134, 0.647], ["O", 0.0036, 0.8608, 0.8641], ["Ti", 0.4209, 0.5611, 0.7789], ["O", 0.8461, 0.688, 0.6467], ["O", 0.9998, 0.6686, 0.7512], ["O", 0.0033, 0.0043, 0.6447], ["N", 0.6676, 0.8606, 0.6487], ["O", 0.1405, 0.1839, 0.8607], ["O", 0.1446, 0.9424, 0.805], ["Ti", 0.1521, 0.5327, 0.823], ["O", 0.6953, 0.5312, 0.9109], ["O", 0.3405, 0.1726, 0.9632], ["O", 0.9809, 0.4829, 0.9622], ["O", 0.6246, 0.7424, 0.8497], ["Ga", 0.3031, 0.0393, 0.9348], ["N", 0.3135, 0.8832, 0.7515], ["Ti", 0.3163, 0.6255, 0.8937], ["O", 0.5009, 0.5051, 0.9652], ["Ga", 0.0138, 0.7779, 0.8284], ["O", 0.0615, 0.8427, 0.6973], ["O", 0.1331, 0.0264, 0.7528], ["O", 0.8778, 0.1332, 0.742], ["Ga", 0.497, 0.1858, 0.6691], ["O", 0.965, 0.1452, 0.9148], ["Ga", 0.4922, 0.9848, 0.8918], ["Ti", 0.0361, 0.0367, 0.8834], ["O", 0.851, 0.1838, 0.6446], ["O", 0.1214, 0.9856, 0.9166], ["Ga", 0.4866, 0.8187, 0.9412], ["O", 0.5284, 0.8896, 0.7101], ["N", 0.0411, 0.6239, 0.8182], ["O", 0.7017, 0.171, 0.6951], ["O", 0.9095, 0.3664, 0.7548], ["Ga", 0.991, 0.1922, 0.8367], ["Ti", 0.8606, 0.4614, 0.8285], ["Ti", 0.6456, 0.4959, 0.6751], ["O", 0.4257, 0.1928, 0.7807], ["Ga", 0.4717, 0.7693, 0.8345], ["O", 0.4973, 0.3515, 0.6942], ["Ti", 0.0031, 0.6627, 0.6723], ["Ti", 0.9825, 0.9573, 0.7863], ["N", 0.9927, 0.1291, 0.7969], ["Ti", 0.8116, 0.4765, 0.9353], ["O", 0.1706, 0.8599, 0.962], ["O", 0.3542, 0.0486, 0.6934], ["O", 0.8087, 0.8359, 0.9061], ["O", 0.2089, 0.4647, 0.788]]}, "structure_after_r2scan": {"lattice_angstrom": [[9.228, 5.328, 0.0], [-9.228, 5.328, 0.0], [0.0, 0.0, 45.0]], "sites_fractional": [["Si", 0.0021, 0.5018, 0.6087], ["Si", 0.1674, 0.8344, 0.6088], ["Si", 0.0012, 0.0003, 0.6077], ["Si", 0.1692, 0.3356, 0.6079], ["Si", 0.3323, 0.6645, 0.6095], ["Si", 0.334, 0.1662, 0.6082], ["Si", 0.5068, 0.5029, 0.6095], ["Si", 0.6658, 0.839, 0.611], ["Si", 0.5023, 0.0023, 0.61], ["Si", 0.6676, 0.3338, 0.6098], ["Si", 0.8362, 0.6708, 0.6089], ["Si", 0.8377, 0.1692, 0.6082], ["C", 0.1681, 0.6682, 0.5951], ["C", 0.3353, 0.0001, 0.5952], ["C", 0.1681, 0.1677, 0.5949], ["C", 0.338, 0.5011, 0.5955], ["C", 0.4985, 0.8341, 0.5963], ["C", 0.5014, 0.3337, 0.5953], ["C", 0.67, 0.6724, 0.5959], ["C", 0.8347, 0.0014, 0.5949], ["C", 0.6688, 0.1679, 0.5955], ["C", 0.8337, 0.5018, 0.5957], ["C", 0.0017, 0.8344, 0.5945], ["C", 0.0028, 0.3363, 0.5943], ["Si", 0.1669, 0.667, 0.5531], ["Si", 0.3338, 0.9995, 0.5532], ["Si", 0.1668, 0.1668, 0.5529], ["Si", 0.3345, 0.5002, 0.5533], ["Si", 0.4996, 0.8335, 0.5537], ["Si", 0.5003, 0.3334, 0.5532], ["Si", 0.6674, 0.6682, 0.5536], ["Si", 0.8332, 0.9999, 0.5531], ["Si", 0.6668, 0.1668, 0.5533], ["Si", 0.8331, 0.5002, 0.5533], ["Si", 0.9999, 0.8332, 0.5528], ["Si", 0.0003, 0.3339, 0.5528], ["C", 0.1667, 0.5, 0.5392], ["C", 0.3333, 0.8333, 0.5392], ["C", 0.1667, 1.0, 0.5392], ["C", 0.3333, 0.3333, 0.5392], ["C", 0.5, 0.6667, 0.5392], ["C", 0.5, 0.1667, 0.5392], ["C", 0.6667, 0.5, 0.5392], ["C", 0.8333, 0.8333, 0.5392], ["C", 0.6667, 1.0, 0.5392], ["C", 0.8333, 0.3333, 0.5392], ["C", 0.0, 0.6667, 0.5392], ["C", 0.0, 0.1667, 0.5392], ["Si", 0.1667, 0.5, 0.4971], ["Si", 0.3333, 0.8333, 0.4971], ["Si", 0.1667, 1.0, 0.4971], ["Si", 0.3333, 0.3333, 0.4971], ["Si", 0.5, 0.6667, 0.4971], ["Si", 0.5, 0.1667, 0.4971], ["Si", 0.6667, 0.5, 0.4971], ["Si", 0.8333, 0.8333, 0.4971], ["Si", 0.6667, 1.0, 0.4971], ["Si", 0.8333, 0.3333, 0.4971], ["Si", 0.0, 0.6667, 0.4971], ["Si", 0.0, 0.1667, 0.4971], ["C", 0.1667, 0.6667, 0.4831], ["C", 0.3333, 0.0, 0.4831], ["C", 0.1667, 0.1667, 0.4831], ["C", 0.3333, 0.5, 0.4831], ["C", 0.5, 0.8333, 0.4831], ["C", 0.5, 0.3333, 0.4831], ["C", 0.6667, 0.6667, 0.4831], ["C", 0.8333, 0.0, 0.4831], ["C", 0.6667, 0.1667, 0.4831], ["C", 0.8333, 0.5, 0.4831], ["C", 0.0, 0.8333, 0.4831], ["C", 0.0, 0.3333, 0.4831], ["Si", 0.1667, 0.6667, 0.4411], ["Si", 0.3333, 0.0, 0.4411], ["Si", 0.1667, 0.1667, 0.4411], ["Si", 0.3333, 0.5, 0.4411], ["Si", 0.5, 0.8333, 0.4411], ["Si", 0.5, 0.3333, 0.4411], ["Si", 0.6667, 0.6667, 0.4411], ["Si", 0.8333, 0.0, 0.4411], ["Si", 0.6667, 0.1667, 0.4411], ["Si", 0.8333, 0.5, 0.4411], ["Si", 0.0, 0.8333, 0.4411], ["Si", 0.0, 0.3333, 0.4411], ["C", 1.0, 0.5, 0.4273], ["C", 0.1667, 0.8333, 0.4273], ["C", 0.0, 0.0, 0.4273], ["C", 0.1667, 0.3333, 0.4273], ["C", 0.3333, 0.6667, 0.4273], ["C", 0.3333, 0.1667, 0.4273], ["C", 0.5, 0.5, 0.4273], ["C", 0.6667, 0.8333, 0.4273], ["C", 0.5, 1.0, 0.4273], ["C", 0.6667, 0.3333, 0.4273], ["C", 0.8333, 0.6667, 0.4273], ["C", 0.8333, 0.1667, 0.4273], ["Si", 1.0, 0.5, 0.3852], ["Si", 0.1667, 0.8333, 0.3852], ["Si", 0.0, 0.0, 0.3852], ["Si", 0.1667, 0.3333, 0.3852], ["Si", 0.3333, 0.6667, 0.3852], ["Si", 0.3333, 0.1667, 0.3852], ["Si", 0.5, 0.5, 0.3852], ["Si", 0.6667, 0.8333, 0.3852], ["Si", 0.5, 1.0, 0.3852], ["Si", 0.6667, 0.3333, 0.3852], ["Si", 0.8333, 0.6667, 0.3852], ["Si", 0.8333, 0.1667, 0.3852], ["C", 0.1667, 0.6667, 0.3712], ["C", 0.3333, 0.0, 0.3712], ["C", 0.1667, 0.1667, 0.3712], ["C", 0.3333, 0.5, 0.3712], ["C", 0.5, 0.8333, 0.3712], ["C", 0.5, 0.3333, 0.3712], ["C", 0.6667, 0.6667, 0.3712], ["C", 0.8333, 0.0, 0.3712], ["C", 0.6667, 0.1667, 0.3712], ["C", 0.8333, 0.5, 0.3712], ["C", 0.0, 0.8333, 0.3712], ["C", 0.0, 0.3333, 0.3712], ["H", 0.1667, 0.6667, 0.3474], ["H", 0.3333, 0.0, 0.3474], ["H", 0.1667, 0.1667, 0.3474], ["H", 0.3333, 0.5, 0.3474], ["H", 0.5, 0.8333, 0.3474], ["H", 0.5, 0.3333, 0.3474], ["H", 0.6667, 0.6667, 0.3474], ["H", 0.8333, 0.0, 0.3474], ["H", 0.6667, 0.1667, 0.3474], ["H", 0.8333, 0.5, 0.3474], ["H", 0.0, 0.8333, 0.3474], ["H", 0.0, 0.3333, 0.3474], ["Si", 0.9953, 0.4955, 0.9992], ["Si", 0.1673, 0.8358, 0.9995], ["Si", 0.9935, 0.9956, 0.9999], ["Si", 0.1627, 0.3312, 0.9992], ["Si", 0.3319, 0.664, 0.0015], ["Si", 0.3326, 0.1648, 0.999], ["Si", 0.4993, 0.4972, 0.0021], ["Si", 0.6629, 0.8302, 0.0009], ["Si", 0.4949, 0.9937, 0.9985], ["Si", 0.6656, 0.3338, 0.9994], ["Si", 0.8301, 0.6649, 0.999], ["Si", 0.8315, 0.1642, 0.0006], ["C", 0.1636, 0.6651, 0.0127], ["C", 0.333, 0.999, 0.0138], ["C", 0.1632, 0.1634, 0.0126], ["C", 0.3308, 0.4965, 0.0146], ["C", 0.4981, 0.8314, 0.0145], ["C", 0.4985, 0.3305, 0.0141], ["C", 0.6656, 0.6657, 0.0143], ["C", 0.8296, 0.9975, 0.0144], ["C", 0.6634, 0.1637, 0.0123], ["C", 0.8322, 0.4996, 0.0138], ["C", 0.9984, 0.8316, 0.0134], ["C", 0.9968, 0.331, 0.0139], ["Si", 0.1656, 0.6664, 0.0555], ["Si", 0.3334, 0.9999, 0.0556], ["Si", 0.166, 0.166, 0.0553], ["Si", 0.3326, 0.499, 0.0562], ["Si", 0.4999, 0.8333, 0.0561], ["Si", 0.4998, 0.3324, 0.0559], ["Si", 0.6668, 0.6666, 0.0561], ["Si", 0.8327, 0.9996, 0.0562], ["Si", 0.6658, 0.166, 0.0552], ["Si", 0.8333, 0.5001, 0.0556], ["Si", 0.9998, 0.8329, 0.0556], ["Si", 0.9993, 0.3329, 0.0558], ["C", 0.1667, 0.5, 0.0698], ["C", 0.3333, 0.8333, 0.0698], ["C", 0.1667, 1.0, 0.0698], ["C", 0.3333, 0.3333, 0.0698], ["C", 0.5, 0.6667, 0.0698], ["C", 0.5, 0.1667, 0.0698], ["C", 0.6667, 0.5, 0.0698], ["C", 0.8333, 0.8333, 0.0698], ["C", 0.6667, 1.0, 0.0698], ["C", 0.8333, 0.3333, 0.0698], ["C", 0.0, 0.6667, 0.0698], ["C", 0.0, 0.1667, 0.0698], ["Si", 0.1667, 0.5, 0.1119], ["Si", 0.3333, 0.8333, 0.1119], ["Si", 0.1667, 1.0, 0.1119], ["Si", 0.3333, 0.3333, 0.1119], ["Si", 0.5, 0.6667, 0.1119], ["Si", 0.5, 0.1667, 0.1119], ["Si", 0.6667, 0.5, 0.1119], ["Si", 0.8333, 0.8333, 0.1119], ["Si", 0.6667, 1.0, 0.1119], ["Si", 0.8333, 0.3333, 0.1119], ["Si", 0.0, 0.6667, 0.1119], ["Si", 0.0, 0.1667, 0.1119], ["C", 0.1667, 0.6667, 0.1259], ["C", 0.3333, 0.0, 0.1259], ["C", 0.1667, 0.1667, 0.1259], ["C", 0.3333, 0.5, 0.1259], ["C", 0.5, 0.8333, 0.1259], ["C", 0.5, 0.3333, 0.1259], ["C", 0.6667, 0.6667, 0.1259], ["C", 0.8333, 0.0, 0.1259], ["C", 0.6667, 0.1667, 0.1259], ["C", 0.8333, 0.5, 0.1259], ["C", 0.0, 0.8333, 0.1259], ["C", 0.0, 0.3333, 0.1259], ["Si", 0.1667, 0.6667, 0.1679], ["Si", 0.3333, 0.0, 0.1679], ["Si", 0.1667, 0.1667, 0.1679], ["Si", 0.3333, 0.5, 0.1679], ["Si", 0.5, 0.8333, 0.1679], ["Si", 0.5, 0.3333, 0.1679], ["Si", 0.6667, 0.6667, 0.1679], ["Si", 0.8333, 0.0, 0.1679], ["Si", 0.6667, 0.1667, 0.1679], ["Si", 0.8333, 0.5, 0.1679], ["Si", 0.0, 0.8333, 0.1679], ["Si", 0.0, 0.3333, 0.1679], ["C", 1.0, 0.5, 0.1817], ["C", 0.1667, 0.8333, 0.1817], ["C", 0.0, 0.0, 0.1817], ["C", 0.1667, 0.3333, 0.1817], ["C", 0.3333, 0.6667, 0.1817], ["C", 0.3333, 0.1667, 0.1817], ["C", 0.5, 0.5, 0.1817], ["C", 0.6667, 0.8333, 0.1817], ["C", 0.5, 1.0, 0.1817], ["C", 0.6667, 0.3333, 0.1817], ["C", 0.8333, 0.6667, 0.1817], ["C", 0.8333, 0.1667, 0.1817], ["Si", 1.0, 0.5, 0.2238], ["Si", 0.1667, 0.8333, 0.2238], ["Si", 0.0, 0.0, 0.2238], ["Si", 0.1667, 0.3333, 0.2238], ["Si", 0.3333, 0.6667, 0.2238], ["Si", 0.3333, 0.1667, 0.2238], ["Si", 0.5, 0.5, 0.2238], ["Si", 0.6667, 0.8333, 0.2238], ["Si", 0.5, 1.0, 0.2238], ["Si", 0.6667, 0.3333, 0.2238], ["Si", 0.8333, 0.6667, 0.2238], ["Si", 0.8333, 0.1667, 0.2238], ["C", 0.1667, 0.6667, 0.2378], ["C", 0.3333, 0.0, 0.2378], ["C", 0.1667, 0.1667, 0.2378], ["C", 0.3333, 0.5, 0.2378], ["C", 0.5, 0.8333, 0.2378], ["C", 0.5, 0.3333, 0.2378], ["C", 0.6667, 0.6667, 0.2378], ["C", 0.8333, 0.0, 0.2378], ["C", 0.6667, 0.1667, 0.2378], ["C", 0.8333, 0.5, 0.2378], ["C", 0.0, 0.8333, 0.2378], ["C", 0.0, 0.3333, 0.2378], ["H", 0.1667, 0.6667, 0.2616], ["H", 0.3333, 0.0, 0.2616], ["H", 0.1667, 0.1667, 0.2616], ["H", 0.3333, 0.5, 0.2616], ["H", 0.5, 0.8333, 0.2616], ["H", 0.5, 0.3333, 0.2616], ["H", 0.6667, 0.6667, 0.2616], ["H", 0.8333, 0.0, 0.2616], ["H", 0.6667, 0.1667, 0.2616], ["H", 0.8333, 0.5, 0.2616], ["H", 0.0, 0.8333, 0.2616], ["H", 0.0, 0.3333, 0.2616], ["O", 0.4268, 0.4063, 0.7506], ["Ti", 0.2788, 0.0018, 0.773], ["Ti", 0.5719, 0.3679, 0.7748], ["Ti", 0.7114, 0.707, 0.7365], ["Ti", 0.0163, 0.1759, 0.6698], ["O", 0.5103, 0.0153, 0.6473], ["O", 0.7172, 0.5575, 0.7513], ["O", 0.4331, 0.0908, 0.9049], ["O", 0.6492, 0.9542, 0.9131], ["O", 0.863, 0.7771, 0.8087], ["O", 0.1608, 0.3332, 0.6445], ["Ti", 0.3099, 0.3319, 0.7162], ["O", 0.9724, 0.6608, 0.9124], ["O", 0.8554, 0.3499, 0.9156], ["Ti", 0.4908, 0.8576, 0.7501], ["Ga", 0.9992, 0.8154, 0.9419], ["Ga", 0.6912, 0.6231, 0.8274], ["N", 0.147, 0.2607, 0.7419], ["O", 0.0073, 0.3263, 0.6889], ["Ti", 0.0126, 0.0674, 0.7275], ["O", 0.6166, 0.0334, 0.7647], ["O", 0.6598, 0.8327, 0.9634], ["O", 0.5333, 0.5057, 0.6454], ["O", 0.9615, 0.9744, 0.9633], ["N", 0.1591, 0.1518, 0.6932], ["Ga", 0.153, 0.7613, 0.7282], ["O", 0.1524, 0.6442, 0.695], ["O", 0.3429, 0.6614, 0.9651], ["O", 0.3546, 0.7969, 0.9082], ["O", 0.8672, 0.8766, 0.7498], ["N", 0.4744, 0.6253, 0.9175], ["Ti", 0.0314, 0.277, 0.7699], ["O", 0.7171, 0.6796, 0.6956], ["Ti", 0.1932, 0.9992, 0.6752], ["O", 0.873, 0.0225, 0.8617], ["N", 0.5388, 0.5088, 0.8016], ["O", 0.6777, 0.349, 0.9634], ["O", 0.1546, 0.4653, 0.9093], ["O", 0.154, 0.8328, 0.6453], ["O", 0.4782, 0.9681, 0.9624], ["Ga", 0.7011, 0.8856, 0.877], ["O", 0.7228, 0.3924, 0.8001], ["Ti", 0.1891, 0.5122, 0.6731], ["Ga", 0.8497, 0.4872, 0.7395], ["Ga", 0.3357, 0.4907, 0.9465], ["N", 0.7984, 0.5609, 0.8517], ["N", 0.3038, 0.6095, 0.8523], ["O", 0.8426, 0.1562, 0.9633], ["Ti", 0.7356, 0.1754, 0.7389], ["O", 0.8789, 0.0035, 0.6922], ["N", 0.8252, 0.6666, 0.9605], ["Ti", 0.8382, 0.3397, 0.6724], ["Ti", 0.0111, 0.3388, 0.934], ["O", 0.3139, 0.6416, 0.6456], ["O", 0.3321, 0.152, 0.6445], ["Ga", 0.6475, 0.6325, 0.9376], ["N", 0.6681, 0.3322, 0.6488], ["N", 0.8429, 0.4959, 0.6941], ["O", 0.3044, 0.4805, 0.6982], ["O", 0.4474, 0.733, 0.7939], ["Ga", 0.8122, 0.8349, 0.6674], ["Ti", 0.849, 0.6721, 0.8871], ["Ga", 0.6193, 0.9644, 0.6746], ["Ti", 0.8324, 0.01, 0.9389], ["N", 0.1596, 0.347, 0.9613], ["N", 0.98, 0.3489, 0.8337], ["O", 0.5564, 0.9268, 0.8576], ["O", 0.6629, 0.3038, 0.7435], ["O", 0.5397, 0.6925, 0.7477], ["N", 0.0007, 0.5045, 0.6473], ["O", 0.0047, 0.8464, 0.8644], ["Ti", 0.4219, 0.5455, 0.7787], ["O", 0.8463, 0.6806, 0.6468], ["O", 0.0039, 0.6529, 0.7515], ["O", 0.0037, 0.9986, 0.6447], ["N", 0.6667, 0.8528, 0.6488], ["O", 0.1413, 0.1687, 0.8608], ["O", 0.1481, 0.9295, 0.8049], ["Ti", 0.1532, 0.5177, 0.8231], ["O", 0.696, 0.5223, 0.9112], ["O", 0.3399, 0.1669, 0.9633], ["O", 0.9799, 0.4782, 0.9624], ["O", 0.6278, 0.7295, 0.8499], ["Ga", 0.3078, 0.0304, 0.9359], ["N", 0.3171, 0.8701, 0.7516], ["Ti", 0.3181, 0.6168, 0.8939], ["O", 0.5007, 0.5009, 0.9654], ["Ga", 0.0197, 0.7675, 0.8287], ["O", 0.0646, 0.8339, 0.6978], ["O", 0.1337, 0.009, 0.7525], ["O", 0.8795, 0.1194, 0.7423], ["Ga", 0.4973, 0.1783, 0.6686], ["O", 0.9667, 0.1413, 0.9151], ["Ga", 0.4933, 0.9758, 0.8914], ["Ti", 0.0366, 0.0228, 0.8837], ["O", 0.8513, 0.1782, 0.6446], ["O", 0.1233, 0.9768, 0.9169], ["Ga", 0.4869, 0.8154, 0.9414], ["O", 0.5427, 0.8898, 0.7115], ["N", 0.0445, 0.6115, 0.8192], ["O", 0.7026, 0.1633, 0.6947], ["O", 0.9078, 0.3492, 0.755], ["Ga", 0.9921, 0.1767, 0.8369], ["Ti", 0.8615, 0.4484, 0.8286], ["Ti", 0.6452, 0.4872, 0.6744], ["O", 0.4283, 0.1791, 0.7811], ["Ga", 0.4751, 0.7544, 0.8344], ["O", 0.499, 0.3454, 0.6945], ["Ti", 0.0045, 0.6544, 0.672], ["Ti", 0.9828, 0.9408, 0.7861], ["N", 0.9936, 0.1128, 0.797], ["Ti", 0.8124, 0.468, 0.9359], ["O", 0.1693, 0.8538, 0.9626], ["O", 0.3553, 0.0421, 0.6935], ["O", 0.8104, 0.827, 0.9062], ["O", 0.2084, 0.4482, 0.7883]]}, "definitions": "The barrier for holes is the channel's valence edge less the insulator's, and that for electrons is the insulator's conduction edge less the channel's. By our own rule, the glass's valence edge passes over one filled level for every 20 anions, which in oxides usually puts it 0.2 to 0.7 eV under the highest, and with nitrogen can put it further. Its conduction edge passes over up to as many empty levels that are spread over fewer than ten atoms.", "run_times": ["r²SCAN and HSE06 on the channel's crystal (8 atoms): 8 s on 16 vCPUs (Intel Xeon).", "melt, quench and vibrations of the glass with PET-MAD, 6 runs (113 atoms): 3,117 to 3,287 s each on 4 vCPUs (AMD EPYC).", "r²SCAN relaxation of the glass in the DFT code, 6 runs (113 atoms): 217 to 838 s each on 16 vCPUs (AMD EPYC, Intel Xeon).", "levels of the glass in the DFT code, once with HSE06 and twice with dielectric-dependent PBE0, 6 runs (113 atoms): 338 to 875 s each on 16 vCPUs (AMD EPYC, Intel Xeon).", "melt and quench of the insulator on the channel with PET-MAD, 10 runs (284 atoms): 947 to 1,923 s each on 16 vCPUs (AMD EPYC).", "r²SCAN relaxation of the stack in the DFT code, 10 runs (380 atoms): 244 to 618 s each on 16 vCPUs (Intel Xeon)."]}